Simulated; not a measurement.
{"formula": "FeNi3Pt2", "space_group": "Fmmm", "property": "Bader charges", "method": {"name": "r²SCAN, with Bader's analysis of the density", "program": "our DFT code", "known_error": "In our tests on over 100 crystals, our DFT code's and VASP's mean charges of an element differed by 0.01 e in the median, and by about 0.3 e at most, in perchlorates, where our DFT code's match a calculation with all the electrons."}, "notes": ["Sites are numbered by element in the order of the structure's list, and are given only where an element's atoms differ by 0.05 e or more.", "A Bader charge is not an oxidation state: in a salt it's usually smaller, and in an alloy it also counts how the atoms share the space.", "Our own script averages the atoms' charges, and gives any maximum of the density on a bond between two like atoms of a non-metal or metalloid to those atoms.", "Electrons between the atoms, as in an electride, count as an atom's unless the density has a maximum there.", "The values leave out spin–orbit coupling.", "The remaining notes are on the crystal's structure and ground state.", "r²SCAN puts the magnetic metals Cr, Fe and Co too low in energy beside many of their compounds, so one that has been made can seem unstable, most of all where that element is among its competing phases.", "r²SCAN can give a metal moments that are too large, or that the real one lacks, and can choose the wrong order."], "structure": {"cell": {"a": 5.237, "b": 8.191, "c": 14.106}, "sites": [["Fe", "8i", 0, 0, 0.166], ["Ni", "8i", 0, 0, 0.3329], ["Ni", "16m", 0, 0.2478, 0.4168], ["Pt", "8f", 0.25, 0.25, 0.25], ["Pt", "8g", 0.2497, 0, 0]], "relaxed_in": "r²SCAN", "starting_structure": "a calculated one from the Alexandria database"}, "values": {"mean_charges_e": {"Fe": 0.76, "Ni": 0.18, "Pt": -0.65}, "charges_of_unlike_sites_e": {"Ni1": 0.13, "Ni2": 0.21, "Pt1": -0.69, "Pt2": -0.62}, "mean_basin_volumes_Å3": {"Fe": 9.8, "Ni": 10.5, "Pt": 17.1}}, "ground_state": {"method": "r²SCAN", "program": "our DFT code", "energy_above_hull_meV_per_atom": 124, "magnetic_order": "ferromagnetic"}, "run_times": {"this_property": ["Our DFT code, r²SCAN single point with Bader charges (12 atoms, 600 k-points, spin-polarised): 48 s on 16 vCPUs (AMD EPYC)."]}}